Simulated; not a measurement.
{"formula": "Cs2AlHF4", "space_group": "P4/mmm", "property": "relaxed structure and formation energy", "method": {"name": "r²SCAN", "program": "dft", "known_error": "On oxides and halides in our tests, it missed measured formation enthalpies by 0.07 eV per atom and volumes by 1% on average. Its competing phases and elements may have used any of our builds. Put on one zero, their energies agreed within 0.13 meV per atom in nine of ten, but about one magnetic run in fifty ended in another state."}, "notes": ["A learned potential took the relaxation's first steps, and DFT finished it. No distortion of lower symmetry was looked for, except any that an order of spins or orbitals brings, so the crystal may be unstable against one.", "The hull is built from a list of measured and predicted phases of these elements, in the same method. Most of those were relaxed by a learned potential and then loosely by DFT, which in a few left the potential's cell as it was.", "The formation energy is relative to bcc Cs, fcc Al, H₂ molecules and F₂ molecules.", "Our list of phases has no other structure of this formula, so none was compared.", "The gap of a halide in r²SCAN is typically 25 to 35% too narrow, by our tests."], "values": {"formation_energy_eV_per_atom": -2.845, "energy_above_hull_meV_per_atom": 34, "cohesive_energy_eV_per_atom": 4.2, "band_gap_eV": 4.91, "gap_is_direct": false, "least_direct_gap_eV": 5.62, "density_g_per_cm3": 3.71, "volume_Å3_per_atom": 20.71, "magnetic_order": "none", "dimensions_of_bonding": 3, "is_polar": false, "nearest_neighbours_Å": {"Al–F": 1.79, "Al–H": 1.89, "Cs–F": 3.06}, "neighbours": {"Cs": "8 F at 3.06 Å and 2 H at 3.31 Å", "Al": "4 F at 1.79 Å and 2 H at 1.89 Å [AlF₄H₂ octahedron, uneven bonds]", "H": "2 Al at 1.89 Å (180° apart) and 4 Cs at 3.31 Å", "F": "1 Al at 1.79 Å and 4 Cs at 3.06 Å"}, "shortest_distances_of_other_pairs_Å": {"Cs–Cs": 3.78, "Al–Al": 3.78, "Cs–Al": 3.81}, "lowest_mixture_of_other_formulas": [{"formula": "Cs2AlF5", "space_group": "Pmn2_1", "share_of_atoms": 0.667, "formation_energy_eV_per_atom": -3.509}, {"formula": "Cs3Al2H9", "space_group": "P6_3/mmc", "share_of_atoms": 0.194, "formation_energy_eV_per_atom": -0.335, "structure_is_from": "Alexandria"}, {"formula": "Cs3AlF6", "space_group": "I4/m", "share_of_atoms": 0.139, "formation_energy_eV_per_atom": -3.418, "structure_is_by_analogy": true}], "energy_above_that_mixture_meV_per_atom": 34}, "structure": {"cell": {"a": 6.618, "c": 3.783}, "sites": [["Cs", "2e", 0, 0.5, 0.5], ["Al", "1a", 0, 0, 0], ["H", "1b", 0, 0, 0.5], ["F", "4j", 0.1917, 0.1917, 0]], "relaxed_in": "r²SCAN", "before_relaxation": {"source": "a calculated one, made by putting other elements into a structure from the Materials Project or the Crystallography Open Database and relaxing it with the learned potential PET-OMat", "space_group": "P4/mmm", "cell": {"a": 6.699, "c": 3.842}, "sites": [["Cs", "2e", 0, 0.5, 0.5], ["Al", "1a", 0, 0, 0], ["H", "1b", 0, 0, 0.5], ["F", "4j", 0.1919, 0.1919, 0]]}}, "notes_on_the_results": {"notes": ["Through its 2 H and 4 F, Al shares corners with 2 Al (Al–H–Al 180°). That count leaves out Cs.", "No moments survive from a start with parallel spins.", "The band gap is indirect, from A to Γ. The least direct gap lies at a point near k = (0, 0, 0.18). Here k is in the reciprocal axes of the conventional cell."]}, "run_times": {"relaxation_and_ground_state": ["The learned potential PET-MAD, first guess at the structure, which DFT may not use (8 atoms): 12 s on 4 vCPUs (AMD EPYC).", "r²SCAN single point, 2 runs (8 atoms): 5 s (216 k-points) and 6 s (54 k-points, spin-polarised) on 4 vCPUs (Intel Xeon 6975P-C).", "r²SCAN relaxation (8 atoms, 54 k-points, 6 steps): 8 s on 4 vCPUs (Intel Xeon 6975P-C).", "r²SCAN single point with band energies, 2 runs (8 atoms, 54 k-points): 5 s (bands at 21 k-points) and 11 s (bands at 60 k-points) on 4 vCPUs (Intel Xeon).", "Together these used 3.1 vCPU-minutes."]}}